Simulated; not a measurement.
{"formula": "TiSn3O8", "space_group": "Immm", "property": "point defect", "of": {"defect": "interstitial Sn"}, "method": {"name": "DD-RSH-CAM supercell at one k-point, with the atoms relaxed from where r²SCAN left them after a search in PBEsol, and corrected for its size, with r²SCAN's changes of energy in a larger supercell of 252 atoms", "program": "VASP 6.6.1, with our DFT code for the band gap and the permittivities, and pydefect 0.10.1 for the correction", "known_error": "This sort of defect wasn't checked systematically, but donors' levels deeper than 0.1 eV were 0.4 eV from measured ones on average, and anion vacancies' 0.2 eV; those tests had no larger supercell and no relaxation in the hybrid."}, "notes": ["Charges from +4 to 0 were calculated, in a supercell of 96 atoms whose images lie 11.3 Å apart. There, at one mean-value k-point, away from Γ, VASP relaxed 33 defect structures with PBEsol, and then, with r²SCAN, the best at each charge that the defect held. A relaxation stops, often at its first step in the second functional, once it is predicted to gain under 4 meV more in the first or 8 meV in the second, and that gain is counted. One that runs out of steps may have up to 50 meV left. The size correction (after Kumagai and Oba) uses a static permittivity of 19 to 23 by axis.", "Each charge's spin was chosen in PBEsol, at a k-point that splits degenerate levels, so a higher one may be the true one. Only its likeliest places were calculated, so a lower one may have been missed. Only the nearest neighbours are listed, so longer bonds may be left out.", "The remaining notes are on the crystal's structure and ground state.", "The gap in r²SCAN is typically 20 to 30% too narrow, by our tests."], "caution": "Some of these results are doubtful; see the notes after them.", "structure": {"cell": {"a": 6.291, "b": 6.669, "c": 6.681}, "sites": [["Ti", "2a", 0, 0, 0], ["Sn", "2b", 0, 0.5, 0.5], ["Sn", "4f", 0.2492, 0.5, 0], ["O", "4g", 0, 0.2997, 0], ["O", "4h", 0, 0.1964, 0.5], ["O", "8m", 0.2392, 0, 0.1906]], "relaxed_in": "r²SCAN", "starting_structure": "an ordered model of a disordered alloy, made by putting other elements into a structure from the Materials Project or the Crystallography Open Database and relaxing it with the learned potential PET-OMat"}, "values": {"host_band_gap_eV": 4.91}, "ground_state": {"method": "r²SCAN", "program": "our DFT code", "energy_above_hull_meV_per_atom": 28, "magnetic_order": "none"}, "notes_on_the_results": {"notes": ["VASP then relaxed the perfect cell and four of the defect's structures in DD-RSH-CAM, on the same lattice. The perfect cell's atoms moved by up to 0.01 Å, which gained 0.03 eV, and the defect's structures were given the same moves beforehand. The valence-band top is the perfect cell's highest level, moved by r²SCAN's step from its k-point to the true top. The gap of 4.91 eV is DD-RSH-CAM's by our DFT code on r²SCAN's structure, plus the 0.02 eV by which relaxing widened it at the cell's k-point. These values leave out spin–orbit coupling, which hardly changes the ground state's gap. DD-RSH-CAM's share of exact exchange falls from 100% at short range to 22% at long range, which is the inverse of the crystal's electronic permittivity, and is half way between at 0.3 Å. Where a band edge is made of d levels whose shell isn't full, DD-RSH-CAM's gap can be far too wide: by 1 to 3 eV in the monoxides from MnO to NiO (Liu et al., 2020, J. Phys.: Condens. Matter 32, 015502). In our tests it is 0.7 eV too wide in TiO₂, whose shell is empty, and in LiCoO₂, whose cobalt has no moment, it is 6.5 eV where HSE06 gives 4.2.", "With r²SCAN, VASP also relaxed the states that are stable or nearly so in a larger supercell, of 252 atoms whose images lie 14.8 Å apart, and corrected them likewise. That changed their energies by −0.04 eV at +4, −0.05 eV at +3 and −0.54 eV at +2. DD-RSH-CAM wasn't run in that cell, and its energies at those charges are given the same changes.", "As the Fermi level rises through the gap, the defect's charge seems to go from +4 to +3, then +2, then +1, then 0. (+4/+3) lies 3.16 eV above the valence-band top and 1.75 eV below the conduction-band bottom. (+3/+2) lies 3.66 eV above the valence-band top and 1.25 eV below the conduction-band bottom. (+2/+1) isn't settled: at a charge of +1, its electron might trap itself in so polar a crystal, and no distortion that would trap it was calculated. (+1/0) isn't settled: at a charge of +1, its electron might trap itself in so polar a crystal, and no distortion that would trap it was calculated. It isn't known whether the defect can turn negative.", "Counting from the valence-band top, the study from r²SCAN's energies, in HSE06's gap of 3.8 eV, has (+4/+3) at 2.61 eV; (+3/+2) unsettled at 2.72 eV; (+2/+1) not settled; (+1/0) not settled. That puts (+4/+3) 1.15 eV below HSE06's conduction-band bottom. That study's energy at a charge of +3 isn't plain r²SCAN's, whose self-interaction tends to spread a carrier. The trapped electron's energy is taken from its orbital, as calculated in the same structure without that carrier. Not all of that study's levels are settled.", "At a charge of +2, it has 4 O at 1.93 to 2.04 Å, and one Sn atom has moved 1.3 Å away from it. At a charge of +3, with one unpaired electron and 94% of the atoms' spin on one Ti, it has 6 O at 1.94 to 2.08 Å. At a charge of +4, it has 6 O at 1.94 to 2.08 Å.", "The defect's own relaxation in DD-RSH-CAM gained 0.15 eV at +4, 0.16 eV at +3 and 0.46 eV at +2. With self-interaction taken out, the study in r²SCAN traps an electron 1.15 eV from the conduction-band bottom, at a charge of +3. Methods can differ by half an eV or more on such a carrier, even on one structure.", "At a charge of +3 the defect can capture a hole from the valence-band top, which frees 3.16 eV. The atoms then move, by 1.5 amu^½ Å in mass-weighted distance, and give 1.12 eV to phonons, so the emission peaks at 2.04 eV. Of that relaxation, 0.38 eV is the correction for the cell's size, mostly for the ions' polarisation beyond it. The motion and its forces are only those within the cell. By the forces that set off that motion, the phonons' mean energy is 79 meV, and so the Huang–Rhys factor is 14. That makes the band 0.70 eV wide at half its height in the cold, and 0.73 eV at 300 K. The two states' parabolas cross 0.93 eV up, which is the classical barrier to capture without light. Any error in DD-RSH-CAM's gap passes into these energies. Stiff modes rule the phonons' mean energy, so the Huang–Rhys factor is a lower bound. This hybrid's light wasn't checked against measurement."]}, "run_times": {"this_property": ["Our DFT code, r²SCAN DFPT permittivity and Born charges with their ground state (12 atoms, 108 k-points, further k-points of its own for the field's response): 11 s on 16 vCPUs (AMD EPYC).", "Our DFT code, RPA@r²SCAN dielectric matrix at one q-point with its ground state (12 atoms, 4 k-points, 1,258 empty bands, 150 eV screening cutoff): 16 s on 16 vCPUs (AMD EPYC).", "Our DFT code, DD-RSH-CAM single point (12 atoms, 4×4×4 k-mesh): 15 s on 16 vCPUs (AMD EPYC).", "Our DFT code, DD-RSH-CAM's screened stand-in single point with band energies (12 atoms, 4×4×4 k-mesh, bands at 1 k-point): 26 s on 16 vCPUs (AMD EPYC).", "Our DFT code, r²SCAN single point (12 atoms, 4×4×4 k-mesh): 6 s on 4 vCPUs (Intel Xeon Platinum 8375C).", "Our DFT code, HSE06 single point with band energies (12 atoms, 4×4×4 k-mesh, bands at 1 k-point): 25 s on 16 vCPUs (Intel Xeon).", "Our DFT code, r²SCAN single point with band energies (12 atoms, 5×5×5 k-mesh, bands at 4 k-points): 8 s on 4 vCPUs (Intel Xeon 6975P-C).", "Our DFT code, r²SCAN DFPT Γ-point phonons, permittivity and Born charges with their ground state (12 atoms, 108 k-points, further k-points of its own for the field's response): 29 s on 16 vCPUs (Intel Xeon).", "pydefect, finite-size charge corrections, 43 runs: 2 to 5 s each on 4 vCPUs, summing to 97 s.", "Its runs, timed or not, include those on the perfect crystal, and the semilocal search for the defect's structures."]}}